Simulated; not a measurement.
{"formula": "Ti2Zn2Sn", "space_group": "Cmmm", "property": "Bader charges", "method": {"name": "r²SCAN, with Bader's analysis of the density", "program": "our DFT code", "known_error": "In our tests on over 100 crystals, our DFT code's and VASP's mean charges of an element differed by 0.01 e in the median, and by about 0.3 e at most, in perchlorates, where our DFT code's match a calculation with all the electrons."}, "notes": ["A Bader charge is not an oxidation state: in a salt it's usually smaller, and in an alloy it also counts how the atoms share the space.", "Our own script averages the atoms' charges, and gives any maximum of the density on a bond between two like atoms of a non-metal or metalloid to those atoms.", "Electrons between the atoms, as in an electride, count as an atom's unless the density has a maximum there.", "The values leave out spin–orbit coupling."], "caution": "The crystal's structure or ground state is in some doubt; see the notes after the results.", "structure": {"cell": {"a": 4.199, "b": 13.03, "c": 3.022}, "sites": [["Ti", "4i", 0, 0.1164, 0], ["Zn", "4j", 0, 0.2956, 0.5], ["Sn", "2c", 0.5, 0, 0.5]], "relaxed_in": "r²SCAN", "starting_structure": "a calculated one from the Alexandria database"}, "values": {"mean_charges_e": {"Ti": 1.04, "Zn": -0.61, "Sn": -0.85}, "mean_basin_volumes_Å3": {"Ti": 12.6, "Zn": 16.5, "Sn": 24.4}}, "ground_state": {"method": "r²SCAN", "program": "our DFT code", "energy_above_hull_meV_per_atom": 79, "magnetic_order": "antiferromagnetic", "kind_of_order_is_decided_in_this_method": false}, "notes_on_the_results": {"notes": ["The remaining notes are on the crystal's structure and ground state.", "The magnetic order is undecided, since the lowest states are too close to rank with confidence. DFT often gives a metal weak moments that the real one lacks, so this one's may not be real."]}, "run_times": {"this_property": ["Our DFT code, r²SCAN single point with Bader charges (10 atoms, 528 k-points, spin-polarised): 34 s on 16 vCPUs (AMD EPYC)."]}}